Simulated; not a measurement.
{"formula": "BaTe4O9", "space_group": "C2/c", "property": "relaxed structure and ground state", "method": {"name": "PBE0", "program": "dft", "in_general": "The crystal is relaxed with density functional theory in a plane-wave PAW code, using PBE0, a hybrid functional with a quarter of exact exchange, with spin. DFT starts from a learned potential's guess (PET-MAD or PET-OMat) where that lies near the starting structure, and from the starting structure too where the guess goes far. A few collinear magnetic orders are tried wherever a moment survives, and the relaxation keeps the starting symmetry unless such an order lowers it. All this is at 0 K, for perfectly ordered crystals, without zero-point energy, spin–orbit coupling, a Hubbard U or long-range dispersion forces. Here r²SCAN relaxes each crystal first and searches its magnetic orders. PBE0 then relaxes it again on a coarser k-mesh, and its energy is corrected to the usual mesh by the change that r²SCAN shows between the two. In HSE06, where we tested it, that leaves an error of about 2 meV per atom in an insulator, and up to 20 in a metal. Where both functionals give a crystal no moments and a gap of over 0.15 eV, and r²SCAN shows that the coarser mesh displaces its structure, that is corrected in the same way."}, "values": {"volume_Å3_per_atom": 17.44, "density_g_per_cm3": 5.39, "formation_energy_eV_per_atom": -1.337, "band_gap_eV": 5.11, "least_direct_gap_eV": 5.23, "magnetic_order": "none"}, "structure": {"cell": {"a": 19.977, "b": 4.568, "c": 23.238, "beta": 112.93}, "sites": [["Ba", "8f", 0.2082, 0.2163, 0.1589], ["Te", "8f", 0.0435, 0.3237, 0.6543], ["Te", "8f", 0.0819, 0.3558, 0.5075], ["Te", "8f", 0.1159, 0.1708, 0.2821], ["Te", "8f", 0.1965, 0.0218, 0.451], ["O", "8f", 0.0052, 0.5053, 0.0567], ["O", "8f", 0.0631, 0.2866, 0.183], ["O", "8f", 0.0939, 0.2117, 0.7467], ["O", "8f", 0.1146, 0.2673, 0.4361], ["O", "8f", 0.1267, 0.2651, 0.6404], ["O", "8f", 0.134, 0.3077, 0.0322], ["O", "8f", 0.169, 0.0553, 0.8618], ["O", "8f", 0.2038, 0.2351, 0.2763], ["O", "8f", 0.2381, 0.1831, 0.5497]], "relaxed_in": "PBE0", "starting_structure": "a measured one from the Crystallography Open Database", "before_relaxation": {"space_group": "C2/c", "cell": {"a": 19.535, "b": 4.51, "c": 23.302, "beta": 112.96}, "sites": [["Ba", "8f", 0.2089, 0.2107, 0.1594], ["Te", "8f", 0.0375, 0.3275, 0.6524], ["Te", "8f", 0.0836, 0.3452, 0.5083], ["Te", "8f", 0.1106, 0.1676, 0.2807], ["Te", "8f", 0.1973, 0.0111, 0.4479], ["O", "8f", 0.006, 0.4947, 0.0564], ["O", "8f", 0.0568, 0.2752, 0.182], ["O", "8f", 0.0871, 0.2217, 0.7457], ["O", "8f", 0.112, 0.2554, 0.4341], ["O", "8f", 0.125, 0.2687, 0.6415], ["O", "8f", 0.1365, 0.3125, 0.0308], ["O", "8f", 0.1646, 0.0807, 0.8602], ["O", "8f", 0.2016, 0.2295, 0.2758], ["O", "8f", 0.2388, 0.1763, 0.5533]]}}, "measured": ["Measured at an unlisted temperature: a = 19.535 Å, b = 4.510 Å, c = 23.302 Å and β = 112.96° (Johnston and Harrison, Journal of the American Chemical Society, 2002; COD 4114761). The relaxed volume is 3.3% larger. In the measured cell, the relaxed fractional coordinates put every atom within 0.14 Å of its measured place."], "notes_on_the_results": {"notes": ["Relaxed BaTe₄O₉: space group C2/c, 56 atoms in the primitive cell, 17.44 Å³ per atom, 5.39 g/cm³", "Neighbours: Ba has 9 O at 2.67 to 3.36 Å [1 more O at 3.71 Å]. Te1 and Te3 have 4 O at 1.83 to 2.23 Å. Te2 has 4 O (3 at 1.82 to 2.05 and 1 at 2.33 Å). Te4 has 4 O (3 at 1.88 to 1.96 and 1 at 2.24 Å). O1 has 3 Te (1 at 1.92, 1 at 2.23 and 1 at 2.33 Å). O2 and O9 have 2 Te (1 at 1.88 to 1.89 and 1 at 2.19 to 2.24 Å) (102 to 123° apart) and 1 Ba at 3.17 to 3.36 Å. O3 and O4 have 2 Te at 1.90 to 2.05 Å (120 to 128° apart). O5 has 1 Te at 1.83 Å and 2 Ba at 2.67 and 2.81 Å. O6 has 1 Te at 1.82 Å and 1 Ba at 2.76 Å. O7 has 2 Te at 1.96 and 2.02 Å (135° apart) and 1 Ba at 2.87 Å. O8 has 1 Te at 1.84 Å and 3 Ba (1 at 2.76, 1 at 2.85 and 1 at 2.99 Å).", "Formation energy: −1.337 eV per atom, from bcc Ba (space group Im-3m), trigonal Te (space group P3_121) and O₂ molecules.", "Magnetism: no moments.", "r²SCAN had relaxed the crystal to 17.14 Å³ per atom.", "Band gap (PBE0): 5.11 eV, indirect, from the zone-boundary point k = (0.5, 0.5, 0) to the zone-boundary point k = (1, 0, 0). The least direct gap is 5.23 eV, at a point near k = (1, 0.47, 0). On this structure r²SCAN's gap is 3.62 eV, and its least direct gap is 3.72 eV. Here k is in the reciprocal axes of the conventional cell."]}, "run_times": {"this_calculation": ["The learned potential PET-MAD, first guess at the structure, which DFT may not use (56 atoms): 16 s on 4 vCPUs (AMD EPYC).", "r²SCAN single point, 3 runs (56 atoms): from 28 s (45 k-points) to 47 s (48 k-points) on 16 vCPUs, summing to 2.0 min.", "r²SCAN single point (56 atoms, 5 k-points): 18 s on 4 vCPUs (AMD EPYC).", "r²SCAN relaxation (56 atoms, 12 k-points, 9 steps): 34 s on 16 vCPUs (AMD EPYC).", "PBE0 relaxation (56 atoms, 5 k-points, 9 steps): 2.2 min on 32 vCPUs (AMD EPYC).", "r²SCAN single point with band energies, 3 runs (56 atoms, 12 k-points): from 46 s (bands at 28 k-points) to 48 s (bands at 42 k-points) on 16 vCPUs, summing to 2.3 min.", "PBE0 single point with band energies (56 atoms, 12 k-points, bands at 4 k-points): 2.4 min on 32 vCPUs (AMD EPYC).", "Together these used 3.8 vCPU-hours."]}}